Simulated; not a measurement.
{"formula": "La2CuInS5", "space_group": "Pnma", "property": "Bader charges", "method": {"name": "r²SCAN, with Bader's analysis of the density", "program": "our DFT code", "known_error": "In our tests on over 100 crystals, our DFT code's and VASP's mean charges of an element differed by 0.01 e in the median, and by about 0.3 e at most, in perchlorates, where our DFT code's match a calculation with all the electrons."}, "notes": ["Sites are numbered by element in the order of the structure's list, and are given only where an element's atoms differ by 0.05 e or more.", "A Bader charge is not an oxidation state: in a salt it's usually smaller, and in an alloy it also counts how the atoms share the space.", "Our own script averages the atoms' charges, and gives any maximum of the density on a bond between two like atoms of a non-metal or metalloid to those atoms.", "The remaining notes are on the crystal's structure and ground state.", "r²SCAN puts Cu's and Ag's filled d levels too high, so such a compound's gap is typically 0.6 to 1.1 eV too narrow, and can close."], "values": {"mean_charges_e": {"La": 1.92, "Cu": 0.48, "In": 1.42, "S": -1.15}, "charges_of_unlike_sites_e": {"S1": -1.21, "S2": -1.07, "S3": -1.18, "S4": -1.09, "S5": -1.18}, "mean_basin_volumes_Å3": {"La": 20.3, "Cu": 12.8, "In": 15.4, "S": 25.1}}, "structure": {"cell": {"a": 11.605, "b": 3.963, "c": 16.915}, "sites": [["La", "4c", 0.0194, 0.25, 0.1784], ["La", "4c", 0.364, 0.25, 0.0925], ["Cu", "4c", 0.4134, 0.25, 0.4986], ["In", "4c", 0.3052, 0.25, 0.8609], ["S", "4c", 0.0127, 0.25, 0.694], ["S", "4c", 0.1018, 0.25, 0.9278], ["S", "4c", 0.1132, 0.25, 0.4617], ["S", "4c", 0.2594, 0.25, 0.273], ["S", "4c", 0.3182, 0.25, 0.6154]], "relaxed_in": "r²SCAN", "starting_structure": "a calculated one from the Materials Project"}, "ground_state": {"method": "r²SCAN", "program": "our DFT code", "energy_above_hull_meV_per_atom": 0, "magnetic_order": "none"}, "run_times": {"this_property": ["Our DFT code, r²SCAN single point with Bader charges (36 atoms, 60 k-points): 35 s on 16 vCPUs (AMD EPYC)."]}}